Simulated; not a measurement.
{"material": "amorphous SiO₂/largely crystalline HfO₂ with an oxide layer of 75% Ta and 25% In", "family": "dipole layers between amorphous silica and largely crystalline hafnia", "design": {"dopant": "In", "codopant": "Ta", "share": 75}, "added_cations_1e14_per_cm2": {"In": 1.81, "Ta": 5.44}, "method": "Learned potentials made this structure. NEP89 quenched the two films, and PET-MAD relaxed them, and then, with every mass set to 25 u, melted the middle of the stack at 5000 K, held it at 3200 K for 4.5 ps, cooled it to 1400 K in 9 ps and then to 100 K, and relaxed it. r²SCAN at 500 eV (PAW, Γ point, dipole correction) then relaxed it for up to 12 steps, towards 0.12 eV/Å. Atoms tagged 0 stayed where the potentials put them, and those tagged 2 moved as one body. The undoped stacks' and crystalline oxides' values were calculated beforehand in the DFT code, with the same PAW files. A threshold shift is the vacuum step of a blank, which is the same stack with a layer of HfO₂, less this stack's.", "check_against_measurements": "This method missed its check: for six elements, differences between mean shifts were 0.32 V off, where 0.25 was allowed and predicting no change gives 0.44. That supports a large change's direction, and not its size. The other quantities are unchecked. No measured shift was compared for In.", "limits": "There is no silicon channel, gate metal or fixed charge, and the layer was put at the interface by hand. The potentials have no explicit long-range electrostatics. PET-MAD's energies favour large dipoles more than r²SCAN's do, so it probably exaggerates differences between layers. The slab's free faces can set its gap. The melt's height is fixed by an assumed volume for each oxide, which the added thickness mostly repeats.", "note": "This is one small glass. Its step scatters from glass to glass by 0.6 to 1.2 V, depending on the layer, so only the mean of many is a prediction. A state's shares are as the DFT code divides it among the atoms, and another division would give other shares.", "zero_of_the_shifts": "The blank only adds HfO₂ to HfO₂, which should shift nothing, yet its vacuum step lies 0.26 ± 0.05 V from that of the stack with no layer, for an unknown cause. So the zero of these shifts is unsure by about that much, and those from the blank were mostly more negative than the measured ones. This layer's mean shift is negative from the blank and positive from the stack with no layer, so the calculation doesn't show which way it moves a threshold.", "threshold_shift_of_all_cells_V": {"mean": -0.148, "standard_error": 0.063, "cells": 125, "mean_from_the_stack_with_no_layer": 0.108}, "r2SCAN": {"vacuum_step_hafnia_less_silica_eV": -1.809, "slab_gap_eV": 4.069, "highest_filled_state_shares": {"Si": 0.01, "O": 0.96, "Hf": 0.01, "Ta": 0.02, "In": 0.0}, "lowest_empty_state_shares": {"Si": 0.02, "O": 0.46, "Hf": 0.06, "Ta": 0.25, "In": 0.2}, "threshold_shift_V": -0.593, "largest_force_left_eV_per_angstrom": 0.113, "dopants": {"In": {"effective_coordination_number": 4.67, "oxygen_bond_angstrom": 2.117, "share_of_its_oxygens_on_Si": 0.4, "share_of_its_oxygens_on_Hf": 0.3}, "Ta": {"effective_coordination_number": 4.73, "oxygen_bond_angstrom": 1.914, "share_of_its_oxygens_on_Si": 0.28, "share_of_its_oxygens_on_Hf": 0.44}}, "Si_O_Si_bridges": 43, "oxygens_on_one_Si": 10, "O_O_bonds": 0}, "structure_from_the_learned_potentials": {"cell_angstrom": [10.5, 10.5, 30.0], "elements": "Si O O O O O Si Si Si O O Si O O O O Si O Si O O Si Si O O O Si O O Si O O Si Si O Si O Si O O Si Si Si O O O O O Si O O O O O O O O O Si O O O Si O Si O Si O O O Si O Hf Hf Hf O O O O O O O O O O O O Hf Hf Hf O O Hf Hf Hf O Hf Hf O Hf Hf O O O O O Hf O O O Hf Hf O Hf O O O Hf O Hf O O O O O O O O Hf O O O O O O Hf Hf Hf O Hf O O O O O Ta O O O O O Ta O O O In O O O O O In Ta O Ta O O O Ta Ta", "tags": "11100010111010010101100000010100011110001100100101010010101101101001010122221122211221111112112221212121112211112111221221111222221221212221112211111111111111111111111111", "positions_angstrom": [[9.874, 6.656, 11.036], [9.03, 5.604, 10.099], [5.65, 10.225, 12.609], [1.648, 9.165, 5.829], [3.771, 7.743, 5.451], [7.476, 1.032, 6.092], [1.538, 1.946, 15.438], [8.667, 5.42, 8.505], [5.885, 3.415, 13.144], [4.232, 7.958, 12.899], [5.024, 2.273, 12.381], [5.131, 8.196, 6.238], [0.819, 9.701, 12.294], [7.151, 5.95, 8.385], [3.136, 3.356, 7.394], [5.295, 4.869, 12.593], [9.757, 3.975, 6.482], [7.45, 3.359, 12.872], [4.71, 3.02, 7.366], [0.168, 3.641, 12.98], [1.953, 4.42, 9.475], [0.182, 9.459, 6.445], [2.316, 7.725, 6.147], [6.136, 0.165, 8.114], [9.752, 8.157, 6.107], [8.655, 4.036, 7.671], [6.038, 0.501, 6.554], [3.16, 10.306, 13.401], [9.465, 2.635, 5.677], [2.242, 5.476, 10.679], [4.958, 1.707, 6.428], [1.26, 6.576, 5.728], [10.224, 6.617, 6.292], [4.511, 9.422, 13.451], [2.303, 1.089, 16.614], [5.466, 0.947, 11.593], [10.028, 8.172, 10.414], [5.891, 5.716, 7.396], [1.317, 1.88, 8.696], [0.708, 3.971, 7.2], [5.637, 1.211, 9.308], [1.728, 3.272, 12.844], [0.189, 0.71, 8.854], [9.818, 6.382, 7.864], [8.672, 9.442, 12.194], [0.458, 9.828, 8.021], [9.933, 0.17, 5.729], [6.719, 1.275, 10.549], [9.016, 1.282, 6.445], [1.815, 1.746, 12.184], [6.062, 6.858, 6.222], [5.083, 9.32, 14.979], [9.345, 1.273, 8.066], [4.539, 5.926, 8.288], [3.191, 6.755, 10.104], [2.402, 7.455, 7.757], [10.206, 0.339, 10.339], [9.585, 5.311, 5.554], [1.704, 0.346, 13.0], [2.304, 2.955, 14.401], [4.741, 8.423, 7.809], [6.749, 7.504, 12.986], [10.034, 9.537, 11.293], [5.104, 2.772, 8.91], [8.232, 8.112, 13.076], [5.697, 9.625, 5.731], [1.774, 3.389, 8.265], [0.875, 6.133, 11.197], [5.662, 4.224, 6.796], [0.794, 5.199, 15.875], [3.788, 7.325, 8.564], [4.464, 0.593, 10.307], [4.472, 4.611, 24.109], [7.972, 9.863, 24.128], [6.221, 1.946, 23.013], [7.972, 0.831, 22.735], [2.749, 7.519, 20.933], [6.122, 7.663, 17.091], [6.223, 8.569, 24.497], [4.473, 3.358, 22.525], [7.975, 8.612, 22.542], [9.743, 7.568, 20.97], [6.016, 10.164, 20.356], [6.219, 5.758, 24.542], [6.218, 0.512, 24.549], [9.811, 4.727, 20.776], [6.284, 2.578, 20.526], [2.845, 6.243, 19.283], [4.482, 8.906, 20.497], [6.26, 6.552, 18.877], [6.224, 5.78, 15.038], [4.472, 0.83, 22.727], [9.577, 6.258, 19.405], [0.894, 3.492, 20.383], [4.471, 9.865, 24.124], [0.971, 0.832, 22.728], [0.971, 4.612, 24.115], [8.185, 3.461, 20.31], [4.474, 8.61, 22.541], [6.067, 1.127, 18.593], [7.97, 4.61, 24.113], [2.532, 4.661, 20.494], [2.721, 0.515, 24.545], [9.748, 2.115, 20.853], [7.923, 0.513, 19.167], [5.991, 5.08, 17.541], [2.723, 7.201, 23.022], [9.718, 3.319, 24.488], [1.111, 10.048, 18.554], [2.704, 2.165, 20.857], [4.347, 3.529, 20.425], [0.99, 8.795, 20.382], [9.724, 8.571, 24.498], [7.886, 9.161, 20.446], [0.959, 7.276, 19.066], [7.64, 5.279, 19.733], [7.972, 6.086, 22.729], [9.721, 1.949, 23.017], [6.189, 7.607, 20.864], [9.723, 7.202, 23.023], [2.723, 5.759, 24.542], [2.764, 10.04, 20.455], [9.824, 10.0, 20.382], [9.095, 2.968, 18.482], [4.407, 10.314, 18.228], [2.723, 3.319, 24.48], [0.967, 3.359, 22.531], [9.723, 0.514, 24.549], [2.722, 1.948, 23.011], [7.971, 3.359, 22.528], [2.923, 5.873, 17.36], [9.721, 5.759, 24.543], [0.973, 6.084, 22.729], [4.37, 7.738, 18.86], [0.972, 8.609, 22.541], [9.868, 0.912, 18.878], [0.972, 9.866, 24.124], [6.222, 7.201, 23.021], [6.22, 3.317, 24.482], [2.703, 0.966, 18.991], [4.758, 5.354, 19.776], [9.07, 5.78, 17.478], [4.473, 6.084, 22.724], [2.722, 8.571, 24.495], [0.183, 2.62, 16.013], [4.879, 8.948, 16.854], [9.597, 10.411, 16.921], [8.365, 8.696, 14.638], [8.455, 3.964, 15.75], [4.279, 2.286, 18.842], [5.556, 3.259, 14.744], [2.148, 6.55, 15.805], [6.586, 10.312, 16.889], [3.101, 8.385, 16.525], [1.062, 2.114, 18.883], [1.253, 9.656, 16.446], [9.206, 6.91, 12.518], [3.473, 6.173, 14.553], [6.542, 2.494, 17.264], [8.259, 1.122, 14.698], [0.632, 4.732, 18.633], [9.083, 2.934, 13.976], [5.245, 6.417, 13.622], [0.987, 0.665, 14.478], [6.581, 4.061, 16.15], [0.871, 7.931, 15.492], [2.547, 4.413, 11.967], [8.04, 7.812, 19.021], [10.086, 4.285, 17.059], [8.132, 10.194, 15.769]]}, "structure_after_r2SCAN": {"cell_angstrom": [10.5, 10.5, 30.0], "elements": "Si O O O O O Si Si Si O O Si O O O O Si O Si O O Si Si O O O Si O O Si O O Si Si O Si O Si O O Si Si Si O O O O O Si O O O O O O O O O Si O O O Si O Si O Si O O O Si O Hf Hf Hf O O O O O O O O O O O O Hf Hf Hf O O Hf Hf Hf O Hf Hf O Hf Hf O O O O O Hf O O O Hf Hf O Hf O O O Hf O Hf O O O O O O O O Hf O O O O O O Hf Hf Hf O Hf O O O O O Ta O O O O O Ta O O O In O O O O O In Ta O Ta O O O Ta Ta", "tags": "11100010111010010101100000010100011110001100100101010010101101101001010122221122211221111112112221212121112211112111221221111222221221212221112211111111111111111111111111", "positions_angstrom": [[10.008, 6.675, 11.017], [9.08, 5.672, 10.097], [6.07, 10.416, 12.564], [1.648, 9.165, 5.829], [3.771, 7.743, 5.451], [7.476, 1.032, 6.092], [1.922, 2.174, 15.305], [8.667, 5.42, 8.505], [6.216, 3.587, 13.041], [4.583, 8.168, 12.745], [5.307, 2.438, 12.349], [5.131, 8.196, 6.238], [1.192, 9.802, 12.206], [7.151, 5.95, 8.385], [3.136, 3.356, 7.394], [5.666, 5.034, 12.434], [9.757, 3.975, 6.482], [7.769, 3.435, 12.738], [4.71, 3.02, 7.366], [0.474, 3.696, 12.842], [1.989, 4.45, 9.441], [0.182, 9.459, 6.445], [2.316, 7.725, 6.147], [6.136, 0.165, 8.114], [9.752, 8.157, 6.107], [8.655, 4.036, 7.671], [6.038, 0.501, 6.554], [3.536, 10.479, 13.303], [9.465, 2.635, 5.677], [2.353, 5.512, 10.616], [4.958, 1.707, 6.428], [1.26, 6.576, 5.728], [10.224, 6.617, 6.292], [4.896, 9.61, 13.342], [2.769, 1.39, 16.461], [5.761, 1.118, 11.563], [10.251, 8.201, 10.44], [5.891, 5.716, 7.396], [1.317, 1.88, 8.696], [0.708, 3.971, 7.2], [5.718, 1.253, 9.29], [2.04, 3.374, 12.711], [0.189, 0.71, 8.854], [9.818, 6.382, 7.864], [9.043, 9.519, 12.284], [0.458, 9.828, 8.021], [9.933, 0.17, 5.729], [6.904, 1.44, 10.414], [9.016, 1.282, 6.445], [2.153, 1.852, 12.059], [6.062, 6.858, 6.222], [5.464, 9.544, 14.865], [9.345, 1.273, 8.066], [4.539, 5.926, 8.288], [3.249, 6.828, 10.098], [2.402, 7.455, 7.757], [10.314, 0.372, 10.362], [9.585, 5.311, 5.554], [2.067, 0.47, 12.896], [2.669, 3.148, 14.24], [4.741, 8.423, 7.809], [7.052, 7.731, 12.901], [10.337, 9.568, 11.312], [5.104, 2.772, 8.91], [8.564, 8.193, 13.116], [5.697, 9.625, 5.731], [1.774, 3.389, 8.265], [0.978, 6.091, 11.18], [5.662, 4.224, 6.796], [1.252, 5.436, 15.656], [3.788, 7.325, 8.564], [4.66, 0.655, 10.402], [4.994, 5.136, 23.873], [8.494, 10.389, 23.891], [6.744, 2.472, 22.776], [8.494, 1.357, 22.499], [3.271, 7.995, 20.693], [6.58, 7.943, 16.847], [6.745, 9.094, 24.26], [4.995, 3.883, 22.288], [8.497, 9.138, 22.306], [10.241, 8.041, 20.712], [6.534, 10.622, 20.174], [6.742, 6.284, 24.306], [6.74, 1.038, 24.312], [10.336, 5.199, 20.544], [6.794, 3.045, 20.368], [3.371, 6.686, 19.063], [4.989, 9.382, 20.253], [6.795, 6.936, 18.662], [6.553, 6.025, 14.882], [4.994, 1.356, 22.491], [10.103, 6.693, 19.151], [1.4, 3.945, 20.146], [4.993, 10.39, 23.888], [1.493, 1.357, 22.492], [1.494, 5.138, 23.878], [8.684, 3.923, 20.115], [4.996, 9.136, 22.305], [6.549, 1.469, 18.385], [8.492, 5.136, 23.877], [3.043, 5.114, 20.234], [3.244, 1.04, 24.309], [10.252, 2.598, 20.631], [8.428, 0.926, 18.949], [6.559, 5.356, 17.427], [3.245, 7.726, 22.785], [10.24, 3.844, 24.252], [1.618, 10.456, 18.369], [3.22, 2.65, 20.622], [4.868, 3.968, 20.188], [1.502, 9.251, 20.151], [10.247, 9.097, 24.262], [8.416, 9.596, 20.2], [1.482, 7.709, 18.827], [8.176, 5.75, 19.566], [8.494, 6.612, 22.493], [10.243, 2.475, 22.78], [6.71, 8.076, 20.617], [10.245, 7.727, 22.786], [3.246, 6.285, 24.306], [3.264, 10.512, 20.265], [10.344, 10.473, 20.175], [9.54, 3.373, 18.273], [4.862, 10.658, 18.092], [3.245, 3.845, 24.244], [1.489, 3.884, 22.294], [10.245, 1.04, 24.313], [3.244, 2.473, 22.775], [8.493, 3.884, 22.291], [3.398, 6.157, 17.175], [10.244, 6.285, 24.306], [1.495, 6.609, 22.492], [4.894, 8.153, 18.628], [1.494, 9.135, 22.304], [10.358, 1.331, 18.643], [1.494, 10.391, 23.887], [6.744, 7.727, 22.785], [6.742, 3.842, 24.245], [3.198, 1.404, 18.769], [5.275, 5.808, 19.582], [9.512, 6.135, 17.253], [4.995, 6.609, 22.488], [3.244, 9.097, 24.258], [0.57, 2.837, 15.909], [5.305, 9.224, 16.743], [10.052, 10.609, 16.807], [8.735, 8.716, 14.679], [8.888, 4.291, 15.514], [4.812, 2.682, 18.626], [5.917, 3.513, 14.649], [2.558, 6.815, 15.641], [7.016, 10.555, 16.796], [3.506, 8.669, 16.399], [1.547, 2.533, 18.676], [1.699, 9.923, 16.302], [9.439, 6.934, 12.54], [3.823, 6.381, 14.363], [7.059, 2.769, 17.026], [8.684, 1.187, 14.594], [1.082, 5.125, 18.387], [9.4, 3.028, 13.856], [5.571, 6.598, 13.438], [1.383, 0.839, 14.389], [7.027, 4.367, 15.972], [1.284, 8.192, 15.34], [2.84, 4.522, 11.856], [8.558, 8.264, 18.749], [10.5, 4.612, 16.859], [8.565, 10.296, 15.709]]}, "run_times": ["melt and quench of 2 cells with the learned potential PET-MAD, 64 runs (170 atoms): 2,376 to 5,275 s each on 4 vCPUs (AMD EPYC, Intel Xeon).", "r²SCAN relaxation, 128 runs (170 atoms): 103 to 959 s each on 16 vCPUs (AMD EPYC, Intel Xeon).", "HSE06 single point, 4 runs (170 atoms): 453 to 756 s each on 16 vCPUs (AMD EPYC, Intel Xeon)."]}